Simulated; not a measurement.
{"formula": "SnW2O8", "space_group": "P2/c", "property": "Seebeck coefficient against doping and temperature", "of": {"carriers": "electrons"}, "method": {"name": "Boltzmann equation at a constant relaxation time, on r²SCAN's bands with spin–orbit coupling", "program": "The DFT code and BoltzTraP2 26.3.1", "known_error": "In our only tests with gaps over 1 eV in r²SCAN, on three oxides and TiCoSb, whose gaps reach 2.2 eV, it fell short of all 14 measured coefficients, typically by a third. Our checks add no k-points between the lines that a note describes, so a value can occasionally be off by several times what they show, above all where many bands cross near an edge, as in a supercell."}, "notes": ["Each mass is that of one parabolic band with as many electrons and the same conductivity or Seebeck coefficient.", "The values without an axis are for grains of all orientations side by side. In so low a symmetry the axes are the conductivity's principal ones, which are found anew at each doping and temperature.", "While one sign of carrier conducts, the coefficient depends on how the relaxation time changes with energy, and not on its length. The second set of values has scattering in proportion to the density of states, which in doped crystals missed measurements by more, nearly always falling short, and sometimes had the wrong sign.", "Doping only moves the Fermi level in the static crystal's bands, which is crude at 10²¹ per cm³. Phonon drag and polarons are left out, and whether the crystal can be so doped or so heated isn't calculated.", "The remaining notes are on the crystal's structure and ground state.", "In a wide-gap oxide of Ti, V, Nb, Ta, Mo or W, the gap in r²SCAN is typically 0 to 15% below the measured edge of absorption, by our tests."], "structure": {"cell": {"a": 4.945, "b": 5.819, "c": 10.592, "beta": 117.32}, "sites": [["Sn", "2e", 0, 0.1704, 0.25], ["W", "4g", 0.2228, 0.3216, 0.9844], ["O", "4g", 0.1675, 0.3926, 0.6118], ["O", "4g", 0.2199, 0.157, 0.129], ["O", "4g", 0.2574, 0.0999, 0.8769], ["O", "4g", 0.3194, 0.3963, 0.3948]], "relaxed_in": "r²SCAN", "starting_structure": "a calculated one from the Alexandria database"}, "values": {"net_doping_per_cm3": [1e+18, 1e+19, 1e+20, 1e+21], "seebeck_coefficient_microvolt_per_K": {"300 K": [-482, -287, -120, -42], "600 K": [-591, -394, -210, -79], "900 K": [-660, -462, -271, -111]}, "seebeck_coefficient_with_scattering_by_density_of_states_microvolt_per_K": {"300 K": [-430, -236, -69, 0], "600 K": [-514, -317, -129, -3], "900 K": [-573, -375, -182, -27]}, "seebeck_coefficient_by_axis_microvolt_per_K": {"best conducting": {"300 K": [-483, -289, -123, -58], "600 K": [-603, -406, -225, -96], "900 K": [-678, -480, -289, -125]}, "second": {"300 K": [-478, -284, -114, -42], "600 K": [-594, -397, -213, -75], "900 K": [-660, -462, -270, -107]}, "third": {"300 K": [-482, -288, -122, -6], "600 K": [-572, -375, -188, -42], "900 K": [-632, -434, -242, -85]}}, "conductivity_over_relaxation_time_1e18_per_ohm_m_s": {"300 K": [0.03, 0.3, 2.8, 18], "600 K": [0.026, 0.26, 2.4, 16], "900 K": [0.02, 0.2, 1.9, 14]}, "conductivity_over_relaxation_time_by_axis_1e18_per_ohm_m_s": {"best conducting": {"300 K": [0.033, 0.33, 3.1, 26], "600 K": [0.03, 0.3, 2.9, 23], "900 K": [0.025, 0.25, 2.5, 20]}, "second": {"300 K": [0.03, 0.29, 2.7, 18], "600 K": [0.024, 0.24, 2.2, 15], "900 K": [0.019, 0.19, 1.8, 13]}, "third": {"300 K": [0.027, 0.27, 2.6, 12], "600 K": [0.024, 0.23, 2.1, 10], "900 K": [0.017, 0.17, 1.5, 8.6]}}, "fermi_level_above_the_conduction_band_bottom_eV": {"300 K": [-0.08, -0.02, 0.08, 0.26], "600 K": [-0.22, -0.1, 0.03, 0.24], "900 K": [-0.4, -0.22, -0.03, 0.21]}, "conductivity_mass_in_electron_masses": {"300 K": [0.94, 0.95, 1.0, 1.5], "600 K": [1.1, 1.1, 1.2, 1.7], "900 K": [1.4, 1.4, 1.5, 2.0]}, "seebeck_mass_in_electron_masses": {"300 K": [0.91, 0.92, 0.97, 1.4], "600 K": [1.1, 1.1, 1.1, 1.4], "900 K": [1.2, 1.2, 1.2, 1.4]}, "highest_power_factor_over_relaxation_time_1e10_W_per_m_K2_s": {"300 K": 4.7, "600 K": 13, "900 K": 19}, "doping_at_that_power_factor_per_cm3": {"300 K": 4e+20, "600 K": 4e+20, "900 K": 5e+20}, "seebeck_coefficient_at_that_power_factor_microvolt_per_K": {"300 K": -67, "600 K": -132, "900 K": -159}, "with_a_coefficient_of_at_least_100_microvolt_per_K": {"highest_power_factor_over_relaxation_time_1e10_W_per_m_K2_s": {"300 K": 4.1}, "doping_at_that_power_factor_per_cm3": {"300 K": 1e+20}, "seebeck_coefficient_at_that_power_factor_microvolt_per_K": {"300 K": -101}}, "gap_of_these_bands_eV": 3.31}, "ground_state": {"method": "r²SCAN", "program": "dft", "energy_above_hull_meV_per_atom": 67, "magnetic_order": "none"}, "notes_on_the_results": {"notes": ["The bands have a gap of 3.31 eV, against a gap of 3.32 eV without spin–orbit coupling.", "Within 0.3 eV of their bottom, the conduction bands have minima at the zone-boundary point k = (0.5, 0, 0) (one valley) and at the zone-boundary point k = (0.5, 0.5, 0) (one valley, 0.15 eV higher). Here k is in the reciprocal axes of the conventional cell. Valleys with a barrier of under 15 meV between them count as one. Where two bands cross, the interpolation can make the crossing look like a valley.", "The sums count the calculated bands' states within 1.2 eV of the band edges, with BoltzTraP2's limit on the Fermi function's argument (fd._FD_XMAX) set to 60. For the second set, our script finds the mean squared velocity at each energy in bins of 0.005 meV, on up to eight randomly shifted k-meshes.", "BoltzTraP2 interpolated the bands from 471 k-points that symmetry leaves distinct, and misses further points near the edges by about 1 meV. The crystal's lattice planes lie up to 9.4 Å apart, so each k-point near a band edge was put on a line of 12 across the zone, at right angles to those planes. As a check, the sums were repeated with lines of half as many, and with a Fourier series that is smoother from one line to the next, each time with other random shifts. That changes the given tables of Seebeck coefficients and conductivities by 4% or less, with a coefficient's size taken as at least 86 μV/K and at most 500.", "The highest power factor is sought among the dopings of 10¹⁷ to 10²¹ per cm³ that give the coefficient the carriers' own sign, and leave the Fermi level within 0.5 eV of the gap. At 300 K its coefficient is under 100 μV/K in size, so the carriers' own conduction of heat would leave a poor thermoelectric."]}, "run_times": {"this_property": ["r²SCAN+SOC single point with band energies, 2 runs (22 atoms, 36 k-points): 29 s (bands at 48 k-points) and 78 s (bands at 157 k-points) on 16 vCPUs (AMD EPYC).", "r²SCAN+SOC single point with band energies, 2 runs (22 atoms, 36 k-points, bands at 156 k-points): 2.2 to 4.3 min each on 16 vCPUs (Intel Xeon).", "BoltzTraP2, band interpolation and Boltzmann transport, 3 runs (22 atoms, 21 bands): from 19 s (240 irreducible k-points) to 21 s (471 irreducible k-points) on 4 vCPUs (Intel Xeon), summing to 60 s.", "BoltzTraP2, band interpolation and search for valleys (22 atoms, 21 bands, 165 irreducible k-points): 2 s on 4 vCPUs (AMD EPYC).", "Together these used 2.3 vCPU-hours."]}}